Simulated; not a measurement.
{"formula": "Pt8Ge2B", "space_group": "C2/m", "property": "relaxed structure and formation energy", "method": {"name": "r²SCAN", "program": "our DFT code", "known_error": "On alloys and other crystals with few anions or none in our tests, it missed measured formation enthalpies by 0.05 eV per atom and volumes by 1.5% on average. Its competing phases and elements may have used any of our builds. Put on one zero, their energies agreed within 0.13 meV per atom in nine of ten, but about one magnetic run in fifty ended in another state."}, "notes": ["A learned potential took the relaxation's first steps, and DFT finished it. No distortion of lower symmetry was looked for, except any that an order of spins or orbitals brings, so the crystal may be unstable against one.", "The values with spin–orbit coupling rest on a further run, with no atom moved. All the others leave it out. In our tests on six compounds, our DFT code and VASP differed by 0.01 eV per atom on average in the coupling's effect on the formation energy.", "The hull is built from a list of measured and predicted phases of these elements, in the same method. Most of those were relaxed by a learned potential and then loosely by DFT, which in a few left the potential's cell as it was.", "In our tests the cohesive energies of 22 transition metals missed by 0.4 eV per atom on average, and a compound carries its elements' errors in proportion.", "The states at the Fermi level are averaged over about 0.1 eV.", "A label such as Pt1 counts that element's sites, in the structure's order.", "Our list of phases has no other structure of this formula, so none was compared."], "structure": {"cell": {"a": 17.225, "b": 3.691, "c": 5.443, "beta": 105.13}, "sites": [["Pt", "4i", 0.1069, 0, 0.8815], ["Pt", "4i", 0.1368, 0, 0.3859], ["Pt", "4i", 0.2769, 0, 0.8261], ["Pt", "4i", 0.4864, 0, 0.7405], ["Ge", "4i", 0.3283, 0, 0.3137], ["B", "2a", 0, 0, 0]], "relaxed_in": "r²SCAN", "before_relaxation": {"source": "a calculated one from the Alexandria database", "space_group": "C2/m", "cell": {"a": 17.215, "b": 3.757, "c": 5.486, "beta": 105.19}, "sites": [["Pt", "4i", 0.1065, 0, 0.8773], ["Pt", "4i", 0.1373, 0, 0.382], ["Pt", "4i", 0.2774, 0, 0.8288], ["Pt", "4i", 0.4854, 0, 0.7404], ["Ge", "4i", 0.3285, 0, 0.3191], ["B", "2a", 0, 0, 0]]}}, "values": {"formation_energy_eV_per_atom": -0.228, "energy_above_hull_meV_per_atom": 92, "cohesive_energy_eV_per_atom": 5.63, "band_gap_eV": 0.0, "states_at_fermi_level_per_eV_per_atom": 0.35, "unenhanced_sommerfeld_coefficient_mJ_per_K2_per_mol_of_atoms": 0.82, "density_g_per_cm3": 17.07, "volume_Å3_per_atom": 15.18, "magnetic_order": "none", "formation_energy_with_spin_orbit_eV_per_atom": -0.186, "band_gap_with_spin_orbit_eV": 0.0, "states_at_fermi_level_with_spin_orbit_per_eV_per_atom": 0.37, "dimensions_of_bonding": 3, "is_polar": false, "nearest_neighbours_Å": {"Pt–B": 2.1, "Pt–Ge": 2.43}, "neighbours": {"Pt1": "1 B at 2.10 Å, 2 Ge at 2.53 Å and 7 Pt at 2.66 to 3.02 Å", "Pt2": "2 Ge at 2.43 Å, 7 Pt at 2.66 to 2.92 Å and 1 B at 2.72 Å", "Pt3": "4 Ge (2 at 2.56, 1 at 2.57 and 1 at 3.14 Å) and 8 Pt at 2.80 to 3.02 Å", "Pt4": "2 B at 2.30 Å (107° apart), 6 Pt at 2.73 to 2.78 Å and 1 Ge at 3.08 Å", "Ge": "9 Pt (7 at 2.43 to 2.57 and 2 at 3.08 to 3.14 Å)", "B": "8 Pt (2 at 2.10, 4 at 2.30 and 2 at 2.72 Å) [distorted BPt₈ cube]"}, "shortest_distances_of_other_pairs_Å": {"Ge–Ge": 3.69}, "lowest_mixture_of_other_formulas": [{"formula": "Pt2Ge", "space_group": "I4/mmm", "share_of_atoms": 0.545, "formation_energy_eV_per_atom": -0.428, "structure_is_by_analogy": true}, {"formula": "Pt3B", "space_group": "P222_1", "share_of_atoms": 0.364, "formation_energy_eV_per_atom": -0.238, "structure_is_by_analogy": true}, {"formula": "Pt", "share_of_atoms": 0.091}], "energy_above_that_mixture_meV_per_atom": 92}, "notes_on_the_results": {"notes": ["The formation energy is relative to fcc Pt, diamond Ge and α-rhombohedral B.", "No lower state came from starting with parallel spins."]}, "run_times": {"relaxation_and_ground_state": ["The learned potential PET-MAD, first guess at the structure, which DFT may not use (11 atoms): 13 s on 4 vCPUs (AMD EPYC).", "Our DFT code, r²SCAN single point, 2 runs (11 atoms): 17 s (64 k-points, spin-polarised) and 27 s (225 k-points, light settings) on 4 vCPUs (Intel Xeon).", "Our DFT code, r²SCAN single point, 3 runs (11 atoms): from 13 s to 18 s (both of those: 225 k-points, spin-polarised, light settings) on 16 vCPUs (Intel Xeon), summing to 48 s.", "Our DFT code, r²SCAN relaxation (11 atoms, 225 k-points, 7 steps): 22 s on 16 vCPUs (Intel Xeon).", "Our DFT code, r²SCAN single point with band energies (11 atoms, 288 k-points, bands at 372 k-points): 23 s on 16 vCPUs (Intel Xeon).", "Our DFT code, r²SCAN single point with density of states (11 atoms, 120 k-points, 960-point k-mesh for the density of states): 12 s on 16 vCPUs (Intel Xeon).", "Our DFT code, r²SCAN+SOC single point with density of states (11 atoms, 120 k-points, 960-point k-mesh for the density of states): 70 s on 16 vCPUs (Intel Xeon).", "Together these used 50 vCPU-minutes."]}}